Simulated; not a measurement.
{"formula": "Ni2Pt", "space_group": "Immm", "property": "magnetocrystalline anisotropy and orbital moments", "method": {"name": "r²SCAN with spin–orbit coupling, in the projected form, by second variation, summed by tetrahedra", "program": "dft", "known_error": "On 20 ferromagnetic metals in our tests, given their measured structures and orders, it had the measured easy direction for 16 and the anisotropy constant within a factor of two for 10, but another order can reverse its sign. r²SCAN has no unique form for spins that can tilt. On 60 random magnets with small cells, in the DFT code but with smearing, older PAW data and coarser k-meshes, the spin–orbit part in its multicollinear form, which we trust less, differed from the projected form's by a median of 21%, and had the other sign for 6. In the projected form, second variation came within 10% of self-consistent runs for 56 of the 58 of those that had both."}, "notes": ["The anisotropy field is 2K/M, the magnetic hardness is √(K/μ₀M²), and the bound on the energy product is for a coercivity as large as that field.", "With so heavy an element, second variation can be a third off a self-consistent result.", "The anisotropy is for 0 K, and includes the dipolar energy. We haven't tested the orbital moments against measurements.", "The remaining notes are on the crystal's structure and ground state.", "r²SCAN can give a metal moments that are too large, or that the real one lacks, and can choose the wrong order."], "structure": {"cell": {"a": 2.66, "b": 3.577, "c": 7.769}, "sites": [["Ni", "4i", 0, 0, 0.3293], ["Pt", "2a", 0, 0, 0]], "relaxed_in": "r²SCAN", "starting_structure": "a calculated one from the Alexandria database"}, "values": {"anisotropy_constant_MJ_per_m3": 2.05, "anisotropy_energy_meV_per_magnetic_atom": 0.24, "easy_axis": "c", "hard_axis": "b", "direction_is_clear_of_the_k_point_error": true, "anisotropy_field_T": 8.2, "magnetic_hardness_parameter": 2.55, "bound_on_the_energy_product_kJ_per_m3": 79, "spin_magnetisation_T": 0.63, "orbital_moments_μB": {"spins along c": {"Ni": 0.036, "Pt": 0.109}, "spins along a": {"Ni": -0.002, "Pt": 0.158}}}, "ground_state": {"method": "r²SCAN", "program": "dft", "energy_above_hull_meV_per_atom": 15, "magnetic_order": "ferromagnetic"}, "notes_on_the_results": {"notes": ["Spin–orbit coupling is added to the collinear state by second variation. In r²SCAN the spin moments within atomic spheres are Ni 0.89, Pt 0.38 μB. The magnetic atoms are taken to be those of Ni.", "The easiest direction is c. Spins along a cost 0.237 meV per magnetic atom more, and along b, the hardest, 0.611. The barrier between the first two is K = 2.05 MJ/m³, to within about 0.29 from the k-points and how they are summed.", "In meV per magnetic atom, the energy along a less that along c is made of +0.252 from spin–orbit coupling in second variation with smearing, −0.015 from removing the smearing and −0.001 from the dipolar fields between the atoms (without a sample's shape). Half the change in each element's spin–orbit energy is Ni +0.171, Pt +0.093. That splits what two elements cause together equally between them, and would add up to the first part if second order were exact.", "Orbital moments are means over a site's atoms, projected on orthogonalised (Löwdin) atomic orbitals, in second variation, and positive where parallel to the atom's spin.", "The dipolar part is summed over the spin density of the run without spin–orbit coupling. It leaves out each atom's field on itself, taking an atom to be all the points that lie nearest to it.", "In its projected form, r²SCAN sees the spin density only along the direction that is being tested, so a tilt of the spins away from that direction has no exchange field.", "The finest k-mesh has 30,375 points. The directions' energies are summed on it by tetrahedra, which have no smearing but converge more slowly with the k-mesh. The density, the spin and orbital moments and the elements' shares have a Gaussian smearing of 0.1 eV. The PAW data and the cutoff, of 627 eV, are the defaults of the DFT code.", "The remaining notes are on the crystal's structure and ground state.", "Another structure of this formula, one from Alexandria in space group Cmcm, lies 8 meV per atom below the crystal."]}, "run_times": {"this_property": ["r²SCAN single point (3 atoms, 1,125 k-points, spin-polarised): 14 s on 4 vCPUs (Intel Xeon).", "NumPy and SciPy, dipolar sum over the spin density: 1 s on 4 vCPUs (Intel Xeon).", "r²SCAN single point with force-theorem magnetic anisotropy, continued from the converged state, 2 runs (3 atoms, 1,125 k-points, spin-polarised): 87 s (9,000-point k-mesh for the non-self-consistent bands) and 3.4 min (30,375-point k-mesh for the non-self-consistent bands) on 4 vCPUs (Intel Xeon).", "Together these used 20 vCPU-minutes."]}}